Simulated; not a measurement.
{"formula": "RbLi4Ag3Cl12", "space_group": "Im-3", "property": "plasma frequency and Fermi velocity", "method": {"name": "r²SCAN", "program": "The DFT code and BoltzTraP2 26.3.1", "known_error": "In our tests on 28 metals, its plasma frequencies missed the measured ones by 13% in the median and were mostly too high, most of all in the magnets Fe and FeSn, at 1.7 and 2.6 times the measured."}, "notes": ["BoltzTraP2 interpolated the bands from 76 irreducible k-points. The sums over the Fermi surface are at 300 K, without spin–orbit coupling. The plasma frequency is Drude's, unscreened. All electrons are taken to have one mean free path λ, which isn't calculated. Correlations that make electrons heavier are left out.", "These are the figures of the magnetic order that is given, and can change much with that order.", "The remaining notes are on the crystal's structure and ground state.", "Without a U, r²SCAN can turn an insulating oxide or halide with moments into a metal.", "r²SCAN can give a metal moments that are too large, or that the real one lacks, and can choose the wrong order."], "caution": "The crystal's structure or ground state is in some doubt; see the notes after the results.", "values": {"plasma_frequency_eV": 0.29, "rms_fermi_velocity_1e5_m_per_s": 0.25, "resistivity_times_mean_free_path_1e-16_ohm_m2": 156, "spin_polarisation_of_current_percent": 100}, "structure": {"cell": {"a": 9.529}, "sites": [["Rb", "2a", 0, 0, 0], ["Li", "8c", 0.25, 0.25, 0.25], ["Ag", "6b", 0, 0.5, 0.5], ["Cl", "24g", 0, 0.1756, 0.317]], "relaxed_in": "r²SCAN", "starting_structure": "a calculated one from the Alexandria database"}, "ground_state": {"method": "r²SCAN", "program": "dft", "energy_above_hull_meV_per_atom": 24, "magnetic_order": "ferromagnetic", "kind_of_order_is_decided_in_this_method": false}, "notes_on_the_results": {"notes": ["The mean plasma frequency is 0.29 eV for the majority spin and 0.00 eV for the minority spin, which add in squares. In these sums the two spins have 1.14 and 0.00 states per eV and atom. With one relaxation time, the current's spin polarisation is 100%, in favour of the majority spin.", "The remaining notes are on the crystal's structure and ground state.", "The magnetic order is undecided, since the lowest states are too close to rank with confidence.", "The ground state's Fermi level lies less than 0.1 eV above a gap of about 0.9 eV, with 2 electrons between them for every 20 atoms, and less than 0.1 eV below a gap of about 0.4 eV, with 1 hole between them for every 20 atoms."]}, "run_times": {"this_property": ["r²SCAN single point with band energies, 5 runs (20 atoms, 6×6×6 k-mesh, spin-polarised): from 7 s (bands at 18 k-points) to 31 s (bands at 320 k-points) on 16 vCPUs (AMD EPYC), summing to 89 s.", "BoltzTraP2, band interpolation and Boltzmann transport, 3 runs (20 atoms, 6 bands): from 3 s (18 irreducible k-points) to 3 s (76 irreducible k-points) on 4 vCPUs (AMD EPYC), summing to 9 s.", "Together these used 24 vCPU-minutes."]}}